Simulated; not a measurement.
{"formula": "Ti3WN4", "space_group": "Pm-3m", "property": "dilute substitutional solute", "of": {"solute": "O", "on_the_site_of": "N"}, "method": {"name": "r²SCAN supercell, relaxed in a fixed cell and corrected for its strain", "program": "dft", "known_error": "In pure non-magnetic metals, plain r²SCAN missed 22 measured heats of solution by 0.13 eV on average and up to 0.5, 32 changes of volume by 0.6 Å³ and up to 3.8, with transition metals' the worst, and 18 bindings with a vacancy by 0.07 eV and up to 0.2, and all three heats at saturation were 0.3 to 0.7 eV too high; no compound was checked."}, "notes": ["One atom of O took the place of one of N in a supercell of 72 atoms that repeats every 9.5 Å, and the atoms were relaxed in the fixed cell. Each of two unlike sites was calculated.", "No site between the atoms was calculated. Each relaxation kept its starting symmetry, so a lower form with less would have been missed. Zero-point motion and the entropy of vibrations are left out.", "An element's sites are numbered in the order in which the structure lists them.", "The values leave out spin–orbit coupling."], "values": {"heat_of_solution_from_its_element_eV": null, "heat_of_solution_at_saturation_eV": null, "change_of_volume_Å3_per_solute_atom": null, "strongest_binding_with_a_neighbouring_vacancy_that_is_not_rare_at_that_chemical_potential_eV": null}, "structure": {"cell": {"a": 4.253}, "sites": [["Ti", "3c", 0, 0.5, 0.5], ["W", "1a", 0, 0, 0], ["N", "1b", 0.5, 0.5, 0.5], ["N", "3d", 0.5, 0, 0]], "relaxed_in": "r²SCAN", "starting_structure": "an ordered model of a disordered alloy, made by putting other elements into a structure from the Materials Project or the Crystallography Open Database and relaxing it with the learned potential PET-OMat"}, "ground_state": {"method": "r²SCAN", "program": "dft", "energy_above_hull_meV_per_atom": 138, "magnetic_order": "none"}, "notes_on_the_results": {"notes": ["With the O on N2, a check fails. The crystal itself has a lower form, into which the defect lets it relax. With the atom put back, the supercell of 72 atoms relaxes to 4 meV per atom under the crystal, or 0.26 eV in all. There W has moved furthest, by 0.17 Å, and to within 0.1 Å the space group is P-1. In a metal, so small a gain may come from the sampling of k-points. With a vacancy of Ti at 2.13 Å, a check fails. The crystal itself has a lower form, into which the defect lets it relax. With the atom put back, the supercell of 72 atoms relaxes to 10 meV per atom under the crystal, or 0.69 eV in all. There W has moved furthest, by 0.26 Å, and to within 0.1 Å the space group is P1. In a metal, so small a gain may come from the sampling of k-points. The crystal itself has a lower form, into which the defect lets it relax. With the atom put back, the supercell of 72 atoms relaxes to 4 meV per atom under the crystal, or 0.29 eV in all. There W has moved furthest, by 0.17 Å, and to within 0.1 Å the space group is P-1. In a metal, so small a gain may come from the sampling of k-points. So the numbers below are only as calculated, and none counts as a value.", "Its heat of solution on N1 is −2.74 eV, counted from O₂ molecules, so dissolving it gives off heat. By these energies the host can't form from its gas at 1000 K and 1 bar, so that is in the growth that needs the least of it, with a chemical potential, counted from the element at 0 K, of −0.96 eV for N, in equilibrium with elemental W and solid TiN from the Materials Project. It would be −2.69 eV on N2. At saturation the heat on N1 is 0.79 eV, with chemical potentials, counted from the elements at 0 K, of −3.53 eV for O and −0.96 eV for N, in equilibrium with elemental W, solid TiN from the Materials Project and solid TiO₂ from the Materials Project. The higher that is, the less dissolves there. The other elements' sites weren't calculated, and may be cheaper. The host lies 138 meV per atom above its competing phases, which set the chemical potentials. Its own atoms' are on average that much higher, and one element's may be several times that, which would shift the heats.", "Relaxing moves the nearest atoms: 6 Ti by 0.11 Å outwards on average. By the cell's stress and the host's bulk modulus, each atom of O would swell the crystal by 1.8 Å³, or 19% of a mean atom's volume. No moment was put on the solute.", "Its binding energy with a vacancy of Ti at 2.13 Å is 0.13 eV, so they attract. There the O, which is on N1, moves 0.11 Å away from the empty site. With other neighbours it is −0.19 eV for N2 at 3.01 Å. Each is counted from the solute and the vacancy in cells of their own, with every cell corrected for its strain. A lone vacancy takes −1.20 eV on Ti and 0.42 eV on N2, in the growth for which the heat of solution is given. A kind that takes over 0.3 eV more than the cheapest is rare, and its binding doesn't count.", "With a vacancy of N2 at 3.01 Å, a check fails. The crystal itself has a lower form, into which the defect lets it relax. With the atom put back, the supercell of 72 atoms relaxes to 10 meV per atom under the crystal, or 0.69 eV in all. There W has moved furthest, by 0.25 Å, and to within 0.1 Å the space group is P1. In a metal, so small a gain may come from the sampling of k-points. That bears on no value, but does on any figure above for that site or pair."]}, "run_times": {"this_property": ["Choice of a supercell: 2 s on 16 vCPUs (AMD EPYC).", "r²SCAN single point, 21 runs: from 19 s (8 atoms, 1,944 k-points) to 5.4 min (72 atoms, 6×6×6 k-mesh) on 16 vCPUs (AMD EPYC), summing to 47 min.", "r²SCAN relaxation in a fixed cell, 12 runs (3×3×3 k-mesh): from 55 s (72 atoms, 11 steps) to 4.9 min (72 atoms, 17 steps) on 16 vCPUs (AMD EPYC), summing to 23 min.", "Together these used 19 vCPU-hours.", "Its runs, timed or not, include those on the perfect crystal, but not any shared ones behind its elements' energies and its competing phases."]}}